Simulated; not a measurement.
{"formula": "CdBr", "space_group": "C2/m", "property": "spin–orbit splittings at the band edges", "method": {"name": "r²SCAN with spin–orbit coupling", "program": "dft", "known_error": "In our tests on 11 semiconductors with no atom heavier than tellurium, r²SCAN's split-off energies were typically 5% under the measured ones (in Carrier and Wei, arXiv:cond-mat/0403409), while its gaps are usually too narrow, and its spin splittings have had only one test against measurement (Sakano et al., arXiv:1205.3005)."}, "notes": ["The bands, and so the gap, were made self-consistent with spin–orbit coupling, with no atom moved.", "The crystal has an inversion, which with time reversal keeps every level twofold, so no band's spins are split.", "Coordinates of k are in the reciprocal axes of the conventional cell.", "The remaining notes are on the crystal's structure and ground state.", "The gap of a halide in r²SCAN+rVV10 is typically 25 to 35% too narrow, by our tests."], "structure": {"cell": {"a": 12.391, "b": 4.026, "c": 5.086, "beta": 112.9}, "sites": [["Cd", "4i", 0.1001, 0, 0.4657], ["Br", "4i", 0.336, 0, 0.8338]], "relaxed_in": "r²SCAN+rVV10", "starting_structure": "a calculated one from the Alexandria database"}, "values": {"r²SCAN_gap_without_the_coupling_eV": 2.54, "r²SCAN_gap_with_the_coupling_eV": 2.53, "valence_top_at": "near k = (1, 0.21, −0.5)", "conduction_bottom_at": "near k = (0.79, 0, −0.04)", "valence_spin_splitting_meV": 0, "valence_spin_splitting_coefficient_α_eV_Å": 0, "conduction_spin_splitting_meV": 0, "conduction_spin_splitting_coefficient_α_eV_Å": 0}, "ground_state": {"method": "r²SCAN+rVV10", "program": "dft", "energy_above_hull_meV_per_atom": 63, "magnetic_order": "none"}, "notes_on_the_results": {"notes": ["Without the coupling, neither edge is a threefold level that lies clear of the other bands, so no split-off energy is given.", "The remaining notes are on the crystal's structure and ground state.", "The crystal's relaxation began in space group P-1 with 4 atoms in the primitive cell, and ended within 0.03 Å of the higher symmetry of space group C2/m."]}, "run_times": {"this_property": ["r²SCAN single point, 2 runs (4 atoms): 7 s (84 k-points) and 12 s (330 k-points) on 4 vCPUs (Intel Xeon).", "r²SCAN single point with band energies, 3 runs (4 atoms, 84 k-points): from 7 s (bands at 45 k-points) to 9 s (bands at 112 k-points) on 4 vCPUs (Intel Xeon), summing to 25 s.", "r²SCAN+SOC single point with band energies (4 atoms, 84 k-points, with a search for the band edges over many further k-points): 5 s on 16 vCPUs (Intel Xeon).", "Together these used 4.3 vCPU-minutes."]}}